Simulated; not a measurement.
{"formula": "SiC", "space_group": "P6_3mc", "property": "phonon spectrum", "method": {"name": "harmonic phonons by finite displacements in r²SCAN", "program": "The DFT code for the forces and phonopy 4.13 for the dynamical matrices, with our own scripts for the force constants, their interpolation and the sums", "known_error": "In our tests of r²SCAN on insulators without moments, the highest optical frequency at Γ, without any longitudinal shift, was typically 1.3% from the measured one (91 crystals) and the entropy at 298 K 1.2% (62), with nine in ten within about 6 and 4%, but one soft polar mode was 30% too low. Those tests had phonopy's usual interpolation, and not this one, which hasn't been tested against measurement. It's least sure for the softest sound waves, which it can make too stiff or too soft, and so for the displacements, above all in layers, chains or molecules."}, "notes": ["The force constants are from frozen waves at 8 distinct wavevectors, on a superlattice that is at least 10 Å across.", "The LO–TO splitting is from Born charges and ε∞ found by perturbation theory with r²SCAN.", "The optical frequencies at Γ are without the shift of the longitudinal modes.", "The sums over the modes are given whether or not the crystal survives to each temperature, and leave out anharmonicity and thermal expansion.", "An instability between the calculated wavevectors could be missed, as could a weak one to a uniform strain.", "The Debye temperature is that of a Debye spectrum with the same mean frequency, and can lie far from the usual one, which rests on the sound waves.", "The remaining notes are on the crystal's structure and ground state.", "The gap in r²SCAN is typically 20 to 30% too narrow, by our tests."], "caution": "The crystal's structure or ground state is in some doubt; see the notes after the results.", "structure": {"cell": {"a": 3.079, "c": 20.137}, "sites": [["Si", "2a", 0, 0, 0], ["Si", "2b", "1/3", "2/3", 0.1249], ["Si", "2b", "1/3", "2/3", 0.3751], ["Si", "2b", "1/3", "2/3", 0.75], ["C", "2a", 0, 0, 0.0938], ["C", "2b", "1/3", "2/3", 0.2186], ["C", "2b", "1/3", "2/3", 0.4688], ["C", "2b", "1/3", "2/3", 0.844]], "relaxed_in": "r²SCAN", "starting_structure": "a measured one from the Crystallography Open Database"}, "values": {"has_imaginary_modes": false, "highest_frequency_cm-1": 978, "optical_frequencies_at_gamma_cm-1": [115, 115, 118, 118, 202, 202, 206, 206, 217, 218, 253, 253, 257, 257, 272, 272, 407, 412, 552, 558, 618, 769, 769, 770, 770, 777, 777, 782, 782, 786, 786, 792, 794, 794, 795, 795, 800, 800, 845, 875, 878, 925, 929, 959, 965], "highest_longitudinal_frequency_at_gamma_cm-1": 978, "frequencies_at_zone_boundary_cm-1": {"A": [60, 60, 60, 60, 110, 110, 164, 164, 164, 164, 234, 234, 234, 234, 268, 268, 268, 268, 318, 318, 489, 489, 600, 600, 769, 769, 769, 769, 779, 779, 779, 779, 790, 790, 790, 790, 798, 798, 798, 798, 854, 854, 902, 902, 947, 947, 971, 971], "M": [272, 288, 295, 297, 309, 338, 339, 345, 367, 368, 371, 377, 388, 397, 413, 428, 551, 554, 588, 592, 594, 598, 629, 634, 762, 762, 762, 762, 767, 767, 768, 768, 770, 771, 772, 772, 774, 776, 789, 789, 838, 839, 851, 853, 854, 857, 863, 865], "L": [278, 278, 297, 297, 318, 318, 356, 356, 356, 356, 375, 375, 399, 399, 416, 416, 563, 563, 568, 568, 611, 611, 627, 627, 762, 762, 763, 763, 767, 767, 769, 769, 769, 769, 772, 772, 775, 775, 789, 789, 840, 840, 847, 847, 860, 860, 862, 862]}, "dispersion_cm-1": {"(ζ, 0, 0)": {"ζ = 0": [0, 0, 0, 115, 115, 118, 118, 202, 202, 206, 206, 217, 218, 253, 253, 257, 257, 272, 272, 407, 412, 552, 558, 618, 769, 769, 770, 770, 777, 777, 782, 782, 786, 786, 792, 794, 794, 795, 795, 800, 845, 875, 878, 925, 929, 959, 965, 978], "ζ = 1/4*": [208, 214, 243, 244, 247, 254, 296, 299, 330, 331, 331, 334, 344, 354, 401, 403, 410, 411, 437, 463, 464, 519, 525, 556, 767, 768, 770, 773, 775, 776, 779, 779, 780, 781, 784, 786, 787, 789, 789, 795, 859, 870, 871, 901, 903, 929, 930, 939], "ζ = 1/2": [272, 288, 295, 297, 309, 338, 339, 345, 367, 368, 371, 377, 388, 397, 413, 428, 551, 554, 588, 592, 594, 598, 629, 634, 762, 762, 762, 762, 767, 767, 768, 768, 770, 771, 772, 772, 774, 776, 789, 789, 838, 839, 851, 853, 854, 857, 863, 865]}, "(ζ, ζ, 0)": {"ζ = 0": [0, 0, 0, 115, 115, 118, 118, 202, 202, 206, 206, 217, 218, 253, 253, 257, 257, 272, 272, 407, 412, 552, 558, 618, 769, 769, 770, 770, 777, 777, 782, 782, 786, 786, 792, 794, 794, 795, 795, 800, 845, 875, 878, 925, 929, 959, 965, 978], "ζ = 1/3": [339, 339, 356, 356, 357, 364, 385, 385, 439, 453, 453, 455, 467, 470, 470, 478, 527, 527, 546, 546, 547, 548, 564, 564, 742, 742, 755, 755, 758, 758, 758, 759, 768, 768, 768, 769, 771, 771, 814, 814, 845, 845, 861, 861, 864, 864, 865, 865], "ζ = 1/2": [272, 288, 295, 297, 309, 338, 339, 345, 367, 368, 371, 377, 388, 397, 413, 428, 551, 554, 588, 592, 594, 598, 629, 634, 762, 762, 762, 762, 767, 767, 768, 768, 770, 771, 772, 772, 774, 776, 789, 789, 838, 839, 851, 853, 854, 857, 863, 865]}, "(0, 0, ζ)": {"ζ = 0": [0, 0, 0, 115, 115, 118, 118, 202, 202, 206, 206, 217, 218, 253, 253, 257, 257, 272, 272, 407, 412, 552, 558, 618, 769, 769, 770, 770, 777, 777, 782, 782, 786, 786, 794, 794, 795, 795, 800, 800, 845, 875, 878, 925, 929, 959, 965, 974], "ζ = 1/4*": [31, 31, 55, 89, 89, 141, 141, 164, 185, 185, 220, 220, 245, 245, 263, 263, 268, 271, 271, 365, 451, 524, 581, 613, 769, 769, 770, 770, 777, 777, 781, 781, 787, 787, 792, 792, 797, 797, 799, 799, 847, 864, 889, 915, 938, 955, 968, 973], "ζ = 1/2": [60, 60, 60, 60, 110, 110, 164, 164, 164, 164, 234, 234, 234, 234, 268, 268, 268, 268, 318, 318, 489, 489, 600, 600, 769, 769, 769, 769, 779, 779, 779, 779, 790, 790, 790, 790, 798, 798, 798, 798, 854, 854, 902, 902, 947, 947, 971, 971]}}, "density_of_states": {"bin_width_cm-1": 50, "percent_of_modes": [0, 0, 0, 1, 2, 6, 9, 10, 6, 4, 5, 6, 1, 0, 1, 31, 2, 12, 3, 1]}, "mean_frequency_cm-1": 603, "mean_frequency_by_element_cm-1": {"Si": 470, "C": 735}, "debye_temperature_of_the_mean_frequency_K": 1156, "widest_gap_cm-1": 108, "branch_groups": [{"branches": 24, "range_cm-1": [0, 634], "kinetic_energy_percent": {"Si": 84, "C": 16}}, {"branches": 16, "range_cm-1": [742, 813], "kinetic_energy_percent": {"C": 82, "Si": 18}}, {"branches": 8, "range_cm-1": [838, 978], "kinetic_energy_percent": {"C": 87, "Si": 13}}], "zero_point_energy_meV_per_atom": 112.1, "vibrational_free_energy_meV_per_atom": {"50 K": 112, "100 K": 112, "200 K": 110, "298 K": 104, "600 K": 58, "1000 K": -50}, "vibrational_entropy_J_per_K_mol_atoms": {"50 K": 0.1, "100 K": 0.7, "200 K": 3.9, "298 K": 8.1, "600 K": 20.2, "1000 K": 31.6}, "isochoric_heat_capacity_J_per_K_mol_atoms": {"50 K": 0.2, "100 K": 2.1, "200 K": 8.0, "298 K": 13.2, "600 K": 20.7, "1000 K": 23.3}, "isochoric_specific_heat_at_298_K_J_per_g_K": 0.66, "mean_on_site_force_constant_N_per_m": {"Si": 421, "C": 406}, "rms_displacement_along_one_axis_at_298_K_Å": {"Si": 0.049, "C": 0.054}, "rms_displacement_along_one_axis_at_0_K_Å": {"Si": 0.039, "C": 0.047}, "rms_displacement_by_axis_at_298_K_Å": {"Si": {"c": 0.049, "perpendicular to c": 0.049}, "C": {"c": 0.054, "perpendicular to c": 0.054}}}, "measured": ["Measured on SiC (3C, F-43m): Debye temperature 1200 K (300 K).", "Measured on SiC (3C, F-43m): Debye temperature 1200 K (quoted as acoustic-phonon Debye temperature, approximate).", "Measured on SiC (3C, F-43m): Debye temperature 1200 K.", "Measured on SiC (phase not stated): heat capacity 26.6 J/(mol K) (ceramic, 298 K, direct-sintered, density 3.15 g/cm3).", "Measured on SiC (α (hexagonal), P63mc): heat capacity 26.9 J/(mol K) (298 K).", "Measured on SiC (hexagonal, P63mc): heat capacity 13.3 J/(K·mol of atoms) (298 K).", "Measured on SiC (3-layer polytype, F-43m): highest zone-centre phonon 795 cm⁻¹ (Raman).", "Measured on SiC (3C (zinc blende), F-43m): highest zone-centre phonon 797.5 cm⁻¹ (292 K, FTIR reflectance).", "Measured on SiC (alpha, P63mc): standard entropy 16.49 J/(mol K), or 8.245 J/(K·mol of atoms) (298 K).", "Measured on SiC (phase not stated): standard entropy 16.5 J/(mol K) (298 K).", "Measured on SiC (phase not stated): standard entropy 16.6 J/(mol K) (298 K).", "Measured on SiC (β, F-43m): zone-centre LO phonon 970 cm⁻¹.", "Measured on SiC (phase not stated): zone-centre LO phonon 970 cm⁻¹ (infrared lattice spectrum)."], "ground_state": {"method": "r²SCAN", "program": "dft", "energy_above_hull_meV_per_atom": 0, "magnetic_order": "none"}, "notes_on_the_results": {"notes": ["For the interpolation, each force constant, apart from the dipoles' part, which is summed by Ewald's method, is shared among its pair's periodic images, with weights that fall as the seventh power of their distance, and the shares are then adjusted to meet Born and Huang's conditions of rotational invariance and zero stress. That leaves the modes at the superlattice's own wavevectors as they were calculated.", "The zone's boundary is listed only where a wave doubles the cell. The softest mode there has 70% of its kinetic energy on Si and 30% on C, and moves the atoms mostly perpendicular to c.", "The dispersion's lines are in the reciprocal axes of the conventional cell, and run from Γ up to the wave that doubles the primitive cell. A point with * is interpolated, which is least sure for the lowest branches, and can make a real mode imaginary, or an imaginary one real. At ζ = 0 the longitudinal modes have their shift for that direction.", "The remaining notes are on the crystal's structure and ground state.", "One structure of this formula that might lie lower, SiC (a second form in space group R3m, with 98 atoms in its primitive cell), went uncalculated, so the energy above the hull may be too low."]}, "run_times": {"this_property": ["r²SCAN single point (16 atoms, 216 k-points): 16 s on 4 vCPUs (AMD EPYC).", "r²SCAN single point, 92 runs: from 7 s (16 atoms, 216 k-points) to 62 s (96 atoms, 36 k-points) on 16 vCPUs, summing to 36 min.", "r²SCAN DFPT permittivity and Born charges with their ground state (16 atoms, 128 k-points, further k-points of its own for the field's response): 10 s on 16 vCPUs (AMD EPYC).", "phonopy, phonon spectrum and thermal properties from given force constants (16 atoms): 4 s on 4 vCPUs (AMD EPYC).", "phonopy, phonon spectrum and thermal properties from given force constants (16 atoms): 40 s on 1 vCPU (Intel Xeon).", "phonopy, phonon density of states from given force constants (16 atoms): 13 s on 1 vCPU (Intel Xeon).", "phonopy, phonon dispersion from given force constants (16 atoms): 1 s on 1 vCPU (Intel Xeon).", "Together these used 9.7 vCPU-hours."]}}